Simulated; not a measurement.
{"formula": "FeNi15Cu4", "space_group": "P4/mmm", "property": "Bader charges", "method": {"name": "r²SCAN, with Bader's analysis of the density", "program": "our DFT code", "known_error": "In our tests on over 100 crystals, our DFT code's and VASP's mean charges of an element differed by 0.01 e in the median, and by about 0.3 e at most, in perchlorates, where our DFT code's match a calculation with all the electrons."}, "notes": ["Sites are numbered by element in the order of the structure's list, and are given only where an element's atoms differ by 0.05 e or more.", "A Bader charge is not an oxidation state: in a salt it's usually smaller, and in an alloy it also counts how the atoms share the space.", "Our own script averages the atoms' charges, and gives any maximum of the density on a bond between two like atoms of a non-metal or metalloid to those atoms.", "Electrons between the atoms, as in an electride, count as an atom's unless the density has a maximum there.", "The remaining notes are on the crystal's structure and ground state.", "r²SCAN puts the magnetic metals Cr, Fe and Co too low in energy beside many of their compounds, so one that has been made can seem unstable, most of all where that element is among its competing phases.", "r²SCAN can give a metal moments that are too large, or that the real one lacks, and can choose the wrong order."], "caution": "The crystal's structure or ground state is in some doubt; see the notes after the results.", "structure": {"cell": {"a": 3.503, "c": 17.484}, "sites": [["Fe", "1a", 0, 0, 0], ["Ni", "1c", 0.5, 0.5, 0], ["Ni", "2e", 0, 0.5, 0.5], ["Ni", "2h", 0.5, 0.5, 0.2], ["Ni", "2h", 0.5, 0.5, 0.4003], ["Ni", "4i", 0, 0.5, 0.0995], ["Ni", "4i", 0, 0.5, 0.3002], ["Cu", "2g", 0, 0, 0.2006], ["Cu", "2g", 0, 0, 0.3999]], "relaxed_in": "r²SCAN", "starting_structure": "a calculated one from the Alexandria database"}, "values": {"mean_charges_e": {"Fe": 0.53, "Ni": -0.05, "Cu": 0.04}, "charges_of_unlike_sites_e": {"Ni1": -0.15, "Ni2": -0.01, "Ni3": -0.02, "Ni4": -0.02, "Ni5": -0.09, "Ni6": -0.02}, "mean_basin_volumes_Å3": {"Fe": 9.9, "Ni": 10.8, "Cu": 10.5}}, "ground_state": {"method": "r²SCAN", "program": "our DFT code", "energy_above_hull_meV_per_atom": 43, "magnetic_order": "ferromagnetic", "kind_of_order_is_decided_in_this_method": false}, "notes_on_the_results": {"notes": ["The remaining notes are on the crystal's structure and ground state.", "The magnetic order is undecided, since the lowest states are too close to rank with confidence."]}, "run_times": {"this_property": ["Our DFT code, r²SCAN single point with Bader charges (20 atoms, 1,024 k-points, spin-polarised): 2.7 min on 16 vCPUs (Intel Xeon)."]}}